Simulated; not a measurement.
{"formula": "C12H16AgClN4O6", "space_group": "P-42_1c", "property": "orbital make-up of the electronic states", "method": {"name": "r²SCAN+rVV10, with Löwdin's projections of the states", "program": "our DFT code", "known_error": "In our tests on 61 crystals, our DFT code and VASP agreed within 0.05 eV on a centre and 1 point on a share nine times in ten, but another choice of orbitals often changes a share by 10 to 60% of itself, and typically moves a centre by 0.1 eV, or by 0.3 for an early metal's d and 0.7 for a metal's p."}, "notes": ["Our DFT code projects the states on free atoms' orbitals, made orthogonal by Löwdin's method, and our own script averages over energy, so counts and shares are approximate.", "A shell's centre is the mean energy of the middle 80% of its filled states, over all its element's atoms, and its marks are the means around their 10% and 90% points. Its count includes its share of the bonds, so a formally empty shell has one too.", "What a shell has below the lowest energy that is counted, as in the 2s bands of N, O and F, is left out, so its count can be short.", "Energies are from the valence-band top, and states are counted down to −12 eV. A shell may have gaps between its marks, so its centre is a mean and needn't be a level. Weight in a distant band can pull a mark far out, and the centre too.", "The shares of the highest filled and the lowest empty state are means over any states that are degenerate with them. Those within 0.3 eV can differ, since a flatter band nearby can outweigh that state.", "The rest of the states lies in shells that aren't named, such as most elements' outer s, or in no orbital, as between the atoms. Most metals' empty p shells aren't projected on, so their neighbours' counts and shares take in part of that weight.", "The remaining notes are on the crystal's structure and ground state.", "r²SCAN+rVV10 puts Cu's and Ag's filled d levels too high, so such a compound's gap is typically 0.6 to 1.1 eV too narrow, and can close."], "values": {"filled_shells": {"Ag 4d": {"electrons_per_atom": 9.8, "centre_eV": -0.95, "lower_mark_eV": -4.0, "upper_mark_eV": -0.2}, "C 2p": {"electrons_per_atom": 2.7, "centre_eV": -4.87, "lower_mark_eV": -8.4, "upper_mark_eV": -2.2}, "O 2p": {"electrons_per_atom": 4.7, "centre_eV": -2.93, "lower_mark_eV": -7.7, "upper_mark_eV": -0.3}, "N 2p": {"electrons_per_atom": 3.6, "centre_eV": -3.52, "lower_mark_eV": -5.6, "upper_mark_eV": -1.8}, "H 1s": {"electrons_per_atom": 0.7, "centre_eV": -4.97, "lower_mark_eV": -9.7, "upper_mark_eV": -1.4}, "Cl 3p": {"electrons_per_atom": 1.4, "centre_eV": -7.34, "lower_mark_eV": -7.5, "upper_mark_eV": -5.5}}, "shares_within_0.3_eV_of_the_valence_band_top_percent": {"O 2p": 39, "Ag 4d": 34, "H 1s": 10, "C 2p": 6, "N 2p": 5, "the rest": 5}, "shares_within_0.3_eV_of_the_conduction_band_bottom_percent": {"C 2p": 43, "N 2p": 30, "H 1s": 10, "Ag 4d": 1, "the rest": 15}, "shares_of_the_highest_filled_state_percent": {"O 2p": 54, "Ag 4d": 18, "H 1s": 14, "C 2p": 7, "N 2p": 3, "the rest": 4}, "shares_of_the_lowest_empty_state_percent": {"C 2p": 43, "N 2p": 30, "H 1s": 11, "Ag 4d": 2, "O 2p": 1, "the rest": 14}}, "structure": {"cell": {"a": 8.8, "c": 10.937}, "sites": [["Ag", "2a", 0, 0, 0], ["C", "8e", 0.0848, 0.3993, 0.1251], ["C", "8e", 0.1578, 0.2474, 0.8], ["C", "8e", 0.1575, 0.2782, 0.2055], ["O", "4d", 0, 0.5, 0.1999], ["O", "8e", 0.0456, 0.8732, 0.4237], ["N", "8e", 0.1076, 0.1727, 0.8765], ["H", "8e", 0.0098, 0.3419, 0.0598], ["H", "8e", 0.0384, 0.3285, 0.5737], ["H", "8e", 0.0711, 0.2086, 0.2506], ["H", "8e", 0.2282, 0.2041, 0.1489], ["Cl", "2b", 0, 0, 0.5]], "relaxed_in": "r²SCAN+rVV10", "starting_structure": "a measured one from the Crystallography Open Database"}, "ground_state": {"method": "r²SCAN+rVV10", "program": "our DFT code", "energy_above_hull_meV_per_atom": 514, "magnetic_order": "none"}, "notes_on_the_results": {"notes": ["The remaining notes are on the crystal's structure and ground state.", "Its volume ends 9% smaller than in the measured structure from which it began. The calculation leaves out thermal and zero-point expansion."]}, "run_times": {"this_property": ["Our DFT code, r²SCAN+rVV10 single point with density of states (80 atoms, 3×3×3 k-mesh, 245-point k-mesh for the density of states): 2.4 min on 16 vCPUs (AMD EPYC)."]}}